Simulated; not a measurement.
{"film": "amorphous In–W–Zn oxide (In:W:Zn = 3:1:2)", "defect": "one H in an oxygen vacancy", "series": "Single H atoms in oxygen vacancies in amorphous In–W–Zn oxide (In:W:Zn = 3:1:2), from site to site", "method": "Plane-wave PAW DFT in our DFT code, at the one k-point (¼, ¼, ¼) and at the film's own fixed lattice. r²SCAN found the structures, with the middle of a smooth cutoff at 330 eV in the searches and then at 540 eV. HSE06, DD-PBE0 and HISS are single points at those structures, at 510 eV. DD-PBE0 has 1/ε∞ = 0.254 of exact exchange, by the film's calculated ε∞, and HISS is a double range-separated hybrid. An even number of electrons was relaxed without spin, and then tested for a lower magnetic state in r²SCAN, but in the hybrids' single points only at saddles with a narrow gap, and where W has about a fifth or more of r²SCAN's highest filled level. \"HSE06, relaxed\" is no single point, but has each structure converged again in HSE06. At each charge DFT relaxed starting structures about the site, and for a full shell that stayed there a learned potential proposed more. The lowest form at the site was taken, which needn't be the lowest in the cell. Where hops were searched, it then settled, step by step, into any lower minimum that it reaches with its electrons kept, either over less than 0.2 eV or, if that minimum is no hop away, by a way no higher than its lowest hop. Values are for the settled form unless they say otherwise. No search was made for single electrons on one or two W ions, which r²SCAN may not hold. Only forms with the H on metal were searched, and a hydroxyl beside trapped electrons may lie lower, as one did by 1.1 eV in r²SCAN in a cell of amorphous SnO₂. Further electrons count as the defect's if a metal within 4.2 Å of the H has a good share of them, so their trap may be a new bond beside it. Some starts at −1 moved metals, an O or the H by 1 to 3 Å to make room for one, and how fast such a form arises is unknown. The learned potential followed up only the first round of those starts, and only where that gave a new or lower form. A formation energy has the Fermi level at the conduction edge, counts O from ½O₂ and H from ½H₂ at rest, and has Kumagai and Oba's correction for a charge's images. A level (q/q′) is the Fermi level at which those charges tie. Levels are counted from the same method's conduction edge in the perfect cell, with its atoms at rest, so a negative one is in the gap and a positive one in the band. That edge is at Γ, from a 2×2×2 mesh. Electrons that spread over more than a quarter of the atoms are the band's, and give no value. Atoms' shares and charges, lengths and harmonic wavenumbers are r²SCAN's. A free energy adds the ideal gas and three modes for each atom that comes or goes, and no other change in the film's vibrations or edges. To see whether the glass itself had relaxed, each full shell's form was undone, with any missing O put back in the best of up to 25 holes. A form one hop away wasn't, and may include such a gain. It's the end of one of the lowest few hops, and others may end lower. A metal counts as bonded to O and to H within 2.65 and 2.45 Å for In, 2.55 and 2.25 Å for W and 2.5 and 2.25 Å for Zn. A bond to O is broken or made if it passes that by 0.15 Å on both sides. Coordinates are in Å from the O, the vacant site, the H or the middle of two H.", "film's_making": "The film is modelled by 6 cubic and periodic cells of 155 atoms, with no surface and no hydrogen of their own. They're fully oxidised (In at +3, W at +6, Zn at +2), so no cation dopes them, and they have no carriers. A learned potential cooled each from a melt, at 30 K/ps from 1,900 to 700 K, at no pressure. Its cations began mixed at random, and cells so small can't show whether they would separate. r²SCAN relaxed the cells to zero pressure, though a cube keeps a shear stress, mostly of 1 to 2 GPa, and aged them: it put a vacancy (neutral, and +2) or a proton at each O, or a hydride beside each metal atom, relaxed, undid that and relaxed again, and kept forms that were over 0.04 eV lower with no O–O or metal–metal bond. A wider search can still find lower ones. A sputtered or ALD film isn't made so, and its structure may differ.", "known_errors": "A random sample of defects was repeated, across some tens of amorphous oxides of In or Sn with various other cations. At the same structures, 34 r²SCAN levels differed in VASP by 0.03 eV, and 70 formation energies by 0.05 (root mean squares; 2 and 4% of the gap). From each method's conduction edge, 136 levels lay on average 0.53 eV higher in r²SCAN than in the RPA with G₀W₀'s edge, and 0.38 higher in HSE06 (20 and 14% of G₀W₀'s gap). DD-PBE0's and HISS's differed from the RPA's by 2 and 4% of it (root mean squares), though their gaps are 19 and 23% wider. None of those was a one-electron level, or that of a hydroxyl's own search. The following tests are of the same methods in amorphous In–Ga–Zn oxides, and not in this film. At 34 sites r²SCAN's search was repeated with twice the effort and another seed. Of their 60 forms, 49 kept their energy within 0.05 eV. Seven came out lower, by up to 0.4 eV (about 30% of r²SCAN's gap), and four higher, by up to 0.75. Forms in five compositions were relaxed again in cells eight times as large, in r²SCAN at the lower cutoff and with no new search. Some bare vacancies then gave their electrons to the band, and fell by 0.4 to 1.5 eV (30% of r²SCAN's gap or more), so the small cell can hold forms that a film wouldn't. They were all three neutral ones whose filled level lay within 0.3 eV of the conduction edge, three of 13 from there to 0.7, and seven of nine at +1 within 0.6, but none of 13 deeper forms. With electrons kept at the defect, 39 levels moved by 0.05 eV (root mean square; 4% of that gap), and 81 formation energies by 0.06, but 20 others, in which more than five atoms move over 0.5 Å, by 0.18 (15%). Those tests were made before starts that rearrange the film were added at −1. With about twice the starts, that form's energy then stayed within 0.05 eV at 11 of 16 sites, fell at two, by up to 0.7 eV (about half of r²SCAN's gap), and rose at three, by up to 0.5. In cells eight times as large, 20 forms with two electrons trapped beside one H were relaxed again too. Five of the nine whose filled level lay over r²SCAN's conduction edge or within 0.3 eV of it gave them to the band, but none of 11 deeper ones. With their electrons kept, their levels moved by 0.05 eV (root mean square; 3% of r²SCAN's gap).", "lab_check": "Nothing that this method gives for defects in this film has been checked against measurements. Against six measured amorphous oxides with Sn or Mg, HSE06's gaps were on average 31% too narrow, and HISS's and DD-PBE0's 12 and 15% off (root mean squares). What follows is of the same method in oxides of In, Ga and Zn alone. We found no measured thermodynamic level or formation energy of this defect in an amorphous film, so those and their trends with composition are unchecked. In crystalline ZnO, r²SCAN makes H on an O site a shallow donor, as is observed. Five of hydrogen's harmonic wavenumbers in crystalline ZnO and In₂O₃ were 5.3% from measured ones in r²SCAN (root mean square, with the stretches' anharmonicity taken out), which just misses our bar of 5%. This defect's two were 8% low and 5% high. HSE06's gap of amorphous InGaZnO₄ is 21% under measured ones, and DD-PBE0's and HISS's are 8 to 9% over.", "cell": {"atoms": "In30 W10 Zn20 O95", "side_Å": 12.61, "film's_density_g/cm³": 6.67}, "site": "cell 3, site 93 (In2Zn), an O that was chosen at random, apart from its cell's others", "that_O_in_the_perfect_film": {"its_metals_(and_how_many_O_each_has)": "Zn at 1.95 Å (5 O), In at 2.02 Å (4 O), In at 2.10 Å (5 O)", "electron's_potential_energy_over_the_mean_at_O_eV": 0.61, "atoms_within_3.5_Å_xyz": "O 0.00 0.00 0.00; Zn 1.54 -0.99 0.69; In -1.93 -0.52 0.22; In -0.15 1.88 -0.93; O 0.23 2.82 0.88; O 1.71 1.72 -1.82; O -2.48 -0.76 -1.74; O -2.28 2.00 -0.94; O 1.06 -2.24 2.08; O 2.52 0.54 1.98; Zn 1.27 1.97 2.27; O 1.79 -2.69 -0.67; O -2.04 -1.74 1.98; O 3.25 -0.68 -0.36"}, "cell's_gap_eV": {"r²SCAN": 1.84, "HSE06": 2.94, "DD-PBE0": 3.7, "HISS": 3.83, "HSE06, relaxed": 3.01}, "calculated_static_permittivity_in_the_correction": 18.7, "level_(+1/−1)_from_the_conduction_edge_eV": {"r²SCAN": 0.22, "HSE06": 0.06, "DD-PBE0": -0.27, "HISS": -0.12, "HSE06, relaxed": 0.01}, "that_level_with_the_lower_forms_one_hop_away_eV": {"r²SCAN": 0.51, "HSE06": 0.41, "DD-PBE0": 0.08, "HISS": 0.21, "HSE06, relaxed": 0.36}, "those_methods_agree_on_it": false, "formation_energy_of_this_site's_vacancy_with_no_H,_before_any_settling_elsewhere,_by_charge_eV": {"+2": {"r²SCAN": 3.53, "HSE06": 3.84, "DD-PBE0": 4.54, "HISS": 4.97, "HSE06, relaxed": 3.91}, "0": {"r²SCAN": 3.1, "HSE06": 2.83, "DD-PBE0": 2.85, "HISS": 3.15, "HSE06, relaxed": 2.82}}, "notes": ["At charge 0, in r²SCAN, the highest filled level lies over the conduction edge or within 0.6 eV of it, so in a larger cell the band may take its electrons.", "At charge 0, the form given is a separate and much higher structure, and not the lowest charge's form with one electron fewer, so no level is taken from it.", "In DD-PBE0 and HISS, the other charge is the stable one after that hop."], "note_on_the_runs": "A run of rough relaxations has up to four, with the time of all and the steps of the longest.", "run_times": ["rough r²SCAN relaxations of a search, in our DFT code, 46 runs (155 atoms): 81 to 2,351 s each on 4 vCPUs (AMD EPYC, Intel Xeon).", "relaxations with a learned potential, and not DFT, 2 runs (155 atoms): 3 to 9 s each on one shared H100.", "r²SCAN relaxation and single point, in our DFT code, 4 runs (155 atoms): 176 to 514 s each on 8 vCPUs (AMD EPYC, Intel Xeon).", "single points in HSE06, DD-PBE0, HISS, with the search for lower states, in our DFT code, 3 runs (155 atoms): 820 to 2,543 s each on 16 vCPUs (AMD EPYC, Intel Xeon).", "HSE06 relaxation and single point, in our DFT code, 2 runs (155 atoms): 24 to 25 s each on one H100.", "r²SCAN force constants by finite differences, in our DFT code, 3 runs (155 atoms): 258 to 414 s each on 8 vCPUs (Intel Xeon).", "HSE06 relaxation and single point, in our DFT code, 2 runs (155 atoms): 609 to 1,500 s each on 16 vCPUs (AMD EPYC, Intel Xeon).", "the molecule O₂ in each method, in our DFT code (2 atoms): 59 s on one H200.", "the molecule H₂ in each method, in our DFT code (2 atoms): 42 s on one H200.", "single points in HSE06, DD-PBE0, HISS, with the search for lower states, in our DFT code (155 atoms): 51 s on one H100.", "single points in r²SCAN, HSE06, DD-PBE0, HISS, with the search for lower states, in our DFT code (155 atoms): 117 s on one H100.", "single points in HSE06, with the search for lower states, in our DFT code (155 atoms): 39 s on one H100."]}